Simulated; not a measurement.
{"formula": "Y2Rh5ZnGe2", "space_group": "P4/mbm", "property": "plasma frequency and Fermi velocity", "method": {"name": "r²SCAN", "program": "The DFT code and BoltzTraP2 26.3.1", "known_error": "In our tests on 28 metals, its plasma frequencies missed the measured ones by 13% in the median and were mostly too high, most of all in the magnets Fe and FeSn, at 1.7 and 2.6 times the measured."}, "notes": ["BoltzTraP2 interpolated the bands from 450 irreducible k-points. The sums over the Fermi surface are at 300 K, without spin–orbit coupling. The plasma frequency is Drude's, unscreened. All electrons are taken to have one mean free path λ, which isn't calculated. Correlations that make electrons heavier are left out."], "values": {"plasma_frequency_eV": 2.8, "rms_fermi_velocity_1e5_m_per_s": 5.15, "resistivity_times_mean_free_path_1e-16_ohm_m2": 33.6, "lowest_plasma_frequency_eV": 1.64, "highest_plasma_frequency_eV": 4.25, "resistivity_times_mean_free_path_along_best_axis_1e-16_ohm_m2": 15.3, "resistivity_times_mean_free_path_along_worst_axis_1e-16_ohm_m2": 83.0}, "structure": {"cell": {"a": 9.715, "c": 3.497}, "sites": [["Y", "4g", 0.1731, 0.6731, 0], ["Rh", "2c", 0, 0.5, 0.5], ["Rh", "8j", 0.0667, 0.2057, 0.5], ["Zn", "2a", 0, 0, 0], ["Ge", "4g", 0.3734, 0.8734, 0]], "relaxed_in": "r²SCAN", "starting_structure": "a calculated one from the Alexandria database"}, "ground_state": {"method": "r²SCAN", "program": "dft", "energy_above_hull_meV_per_atom": 40, "magnetic_order": "none"}, "notes_on_the_results": {"notes": ["The plasma frequency is 1.64 eV in the ab plane and 4.25 along c, with a root mean square of 2.80. On their own k-mesh, these sums have 0.19 states per eV and atom at the Fermi level.", "The resistivity times λ is 83.0 × 10⁻¹⁶ Ω m² in the ab plane and 15.3 along c, with a harmonic mean of 33.6."]}, "run_times": {"this_property": ["r²SCAN single point with band energies, 7 runs (20 atoms, 126 k-points): from 21 s (bands at 78 k-points) to 76 s (bands at 320 k-points) on 16 vCPUs (Intel Xeon), summing to 5.5 min.", "BoltzTraP2, band interpolation and Boltzmann transport, 4 runs (20 atoms, 12 bands): from 3 s (78 irreducible k-points) to 5 s (450 irreducible k-points) on 4 vCPUs (AMD EPYC), summing to 16 s.", "Together these used 89 vCPU-minutes."]}}